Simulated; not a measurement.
{"formula": "Mn3Co4Ge6", "space_group": "Cmm2", "property": "electric field gradients and quadrupole couplings", "method": {"name": "r²SCAN", "program": "dft", "known_error": "In our tests on 74 crystals, none a known magnet or with a U, 83 quadrupole couplings lay typically 10% from the measured ones, but small ones can be far off, and in four salts with nearly degenerate d orbitals Fe's Mössbauer splittings were mostly 1.6 to 3 times too large."}, "notes": ["The gradients are for atoms at rest. Vzz is the tensor's principal value of largest size. A coupling is the size of eQVzz/h, for the isotope's tabulated quadrupole moment Q (Stone, IAEA, INDC(NDS)-0833, 2021). A site's number counts its element's sites in the structure's order.", "The gradients are those of the magnetic state, whose order, uneven filling of the orbitals or slight distortion can give a site a gradient or an asymmetry that the structure's symmetry forbids. Where it makes a site's atoms differ, the largest is given. An NQR line leaves out the hyperfine field of that order, which would split it.", "The remaining notes are on the crystal's structure and ground state.", "r²SCAN puts the magnetic metals Cr, Fe and Co too low in energy beside many of their compounds, so one that has been made can seem unstable, most of all where that element is among its competing phases.", "r²SCAN can give a metal moments that are too large, or that the real one lacks, and can choose the wrong order."], "caution": "Some of these results are doubtful; see the notes after them.", "values": {"sites": {"Mn1": {"Vzz_1e21_V_per_m2": 1.68, "asymmetry": 0.56, "isotope": "55Mn", "quadrupole_coupling_size_MHz": 13.4, "highest_NQR_line_MHz": 3.81}, "Mn2": {"Vzz_1e21_V_per_m2": -4.81, "asymmetry": 0.28, "isotope": "55Mn", "quadrupole_coupling_size_MHz": 38.4, "highest_NQR_line_MHz": 11.3}, "Co1": {"Vzz_1e21_V_per_m2": 2.54, "asymmetry": 0.95, "Vzz_axis": "along a", "isotope": "59Co", "quadrupole_coupling_size_MHz": 25.8, "highest_NQR_line_MHz": 4.99}, "Co2": {"Vzz_1e21_V_per_m2": -1.73, "asymmetry": 0.99, "isotope": "59Co", "quadrupole_coupling_size_MHz": 17.6, "highest_NQR_line_MHz": 3.38}, "Co3": {"Vzz_1e21_V_per_m2": 1.95, "asymmetry": 0.88, "Vzz_axis": "at 79° to its shortest bond (to Ge)", "isotope": "59Co", "quadrupole_coupling_size_MHz": 19.8, "highest_NQR_line_MHz": 3.89}, "Ge1": {"Vzz_1e21_V_per_m2": 5.41, "asymmetry": 0.39, "isotope": "73Ge", "quadrupole_coupling_size_MHz": 25.6, "highest_NQR_line_MHz": 4.22}, "Ge2": {"Vzz_1e21_V_per_m2": -1.98, "asymmetry": 0.62, "isotope": "73Ge", "quadrupole_coupling_size_MHz": 9.39, "highest_NQR_line_MHz": 1.51}, "Ge3": {"Vzz_1e21_V_per_m2": -15.0, "asymmetry": 0.02, "isotope": "73Ge", "quadrupole_coupling_size_MHz": 70.9, "highest_NQR_line_MHz": 11.8}, "Ge4": {"Vzz_1e21_V_per_m2": -14.7, "asymmetry": 0.07, "isotope": "73Ge", "quadrupole_coupling_size_MHz": 69.7, "highest_NQR_line_MHz": 11.6}}}, "structure": {"cell": {"a": 5.065, "b": 8.676, "c": 7.844}, "sites": [["Mn", "2a", 0, 0, 0], ["Mn", "4c", 0.25, 0.25, 0.2399], ["Co", "2b", 0, 0.5, 0.2371], ["Co", "2b", 0, 0.5, 0.7399], ["Co", "4c", 0.25, 0.25, 0.7393], ["Ge", "2a", 0, 0, 0.3333], ["Ge", "2a", 0, 0, 0.6637], ["Ge", "4e", 0, 0.3347, 0.5013], ["Ge", "4e", 0, 0.3323, 0.9791]], "relaxed_in": "r²SCAN", "starting_structure": "a calculated one from the Materials Project"}, "ground_state": {"method": "r²SCAN", "program": "dft", "energy_above_hull_meV_per_atom": 118, "magnetic_order": "ferromagnetic"}, "notes_on_the_results": {"notes": ["By Löwdin's projections, Co1's d orbitals hold 7.85 electrons, and dxy + dx²−y² − (dxz + dyz)/2 − dz² is +0.03, with z along the axis of Vzz; Co2's d orbitals hold 8.02 electrons, and dxy + dx²−y² − (dxz + dyz)/2 − dz² is +0.08, with z along the axis of Vzz; Co3's d orbitals hold 8.02 electrons, and dxy + dx²−y² − (dxz + dyz)/2 − dz² is +0.02, with z along the axis of Vzz. These counts move charge from anions to cations, so they compare only between sites with like neighbours, and to about 0.03 electron. A positive imbalance makes Vzz more positive, but uneven p orbitals, which aren't counted, often outweigh it.", "At Mn1, Mn2, Ge1, Ge2, Ge3 and Ge4, a coarser mesh of k-points may change the gradient by up to a quarter, or by 0.04 × 10²¹ V/m² where it is small.", "Where the asymmetry is near 1, Vzz's sign and axis say little."]}, "run_times": {"this_property": ["r²SCAN single point with electric field gradients, 2 runs (13 atoms, spin-polarised): 1.7 min (600 k-points) and 3.5 min (1,080 k-points) on 16 vCPUs (AMD EPYC).", "r²SCAN single point (13 atoms, 600 k-points, spin-polarised): 2.1 min on 16 vCPUs (AMD EPYC).", "Together these used 1.9 vCPU-hours."]}}